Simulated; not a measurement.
{"formula": "TiPd14In", "space_group": "P4/mmm", "property": "plasma frequency and Fermi velocity", "method": {"name": "r²SCAN", "program": "The DFT code and BoltzTraP2 26.3.1", "known_error": "In our tests on 28 metals, its plasma frequencies missed the measured ones by 13% in the median and were mostly too high, most of all in the magnets Fe and FeSn, at 1.7 and 2.6 times the measured."}, "notes": ["BoltzTraP2 interpolated the bands from 3756 irreducible k-points. The sums over the Fermi surface are at 300 K, without spin–orbit coupling. The plasma frequency is Drude's, unscreened. All electrons are taken to have one mean free path λ, which isn't calculated. Correlations that make electrons heavier are left out."], "values": {"plasma_frequency_eV": 3.96, "rms_fermi_velocity_1e5_m_per_s": 3.17, "resistivity_times_mean_free_path_1e-16_ohm_m2": 12.0, "lowest_plasma_frequency_eV": 3.51, "highest_plasma_frequency_eV": 4.16, "resistivity_times_mean_free_path_along_best_axis_1e-16_ohm_m2": 11.3, "resistivity_times_mean_free_path_along_worst_axis_1e-16_ohm_m2": 13.7}, "structure": {"cell": {"a": 5.598, "c": 7.739}, "sites": [["Ti", "1a", 0, 0, 0], ["Pd", "1b", 0, 0, 0.5], ["Pd", "1d", 0.5, 0.5, 0.5], ["Pd", "2e", 0, 0.5, 0.5], ["Pd", "2f", 0, 0.5, 0], ["Pd", "8r", 0.2455, 0.2455, 0.2466], ["In", "1c", 0.5, 0.5, 0]], "relaxed_in": "r²SCAN", "starting_structure": "a calculated one from the Alexandria database"}, "ground_state": {"method": "r²SCAN", "program": "dft", "energy_above_hull_meV_per_atom": 31, "magnetic_order": "none"}, "notes_on_the_results": {"notes": ["The plasma frequency is 4.16 eV in the ab plane and 3.51 along c, with a root mean square of 3.96. On their own k-mesh, these sums have 0.90 states per eV and atom at the Fermi level.", "The resistivity times λ is 11.3 × 10⁻¹⁶ Ω m² in the ab plane and 13.7 along c, with a harmonic mean of 12.0."]}, "run_times": {"this_property": ["r²SCAN single point with band energies, 20 runs (16 atoms, 245 k-points): from 12 s (bands at 40 k-points) to 1.9 min (bands at 320 k-points) on 16 vCPUs, summing to 14 min.", "BoltzTraP2, band interpolation and Boltzmann transport, 5 runs (16 atoms, 15 bands): from 4 s (40 irreducible k-points) to 20 s (1,404 irreducible k-points) on 4 vCPUs (AMD EPYC), summing to 45 s.", "BoltzTraP2, band interpolation and Boltzmann transport (16 atoms, 15 bands, 3,756 irreducible k-points): 75 s on 32 vCPUs (Intel Xeon).", "Together these used 4.4 vCPU-hours."]}}